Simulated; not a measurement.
{"series": "Ions by the loss of Cl from AsCl2X, in the gas", "what_changes": "the ligand X", "about": "These values are gathered from the members' own records, and the series may have further members that aren't given here. A pair of members is compared in the methods that have both. The methods disagree on it if two put it in opposite orders, each by more than any stated margin, and it's otherwise too close to tell if one is within that margin. Signs are counted likewise. A percentage is null where the mean size is within the margin. Agreement between methods doesn't show that they're right.", "quantities": [{"quantity": "the threshold at 0 K of dissociative attachment, with the electron on what is lost, in eV", "methods_and_checks": ["A threshold is the least energy that an electron has to bring for the parts at rest, with no barrier or resonance calculated, and a negative one means that the step gives out energy. Single points in PySCF, in a triple-zeta basis with diffuse functions (quadruple zeta for CCSD(T)), on ωB97X-D3(BJ) structures, with a shared spin–orbit shift and, unless the value is vertical, zero-point energy. A member may never have been made. Each ion has the lowest form that any start reached. Other isomers weren't searched for, and may lie lower. Thresholds of attachment aren't checked against measurements."], "members": [{"member": "e⁻ + AsHCl2 → AsHCl + Cl⁻ (X = H)", "ωB97M-V": -0.43, "PBE0-D3(BJ)": -0.35, "r²SCAN-D4": -0.41, "B2GP-PLYP-D3(BJ)": -0.41, "CCSD(T)": -0.41}, {"member": "e⁻ + As(iPr)Cl2 → As(iPr)Cl + Cl⁻ (X = iPr, isopropyl)", "ωB97M-V": -0.25, "PBE0-D3(BJ)": -0.18, "r²SCAN-D4": -0.23, "B2GP-PLYP-D3(BJ)": -0.22, "CCSD(T)": -0.21}, {"member": "e⁻ + As(tBu)Cl2 → As(tBu)Cl + Cl⁻ (X = tBu, tert-butyl)", "ωB97M-V": -0.23, "PBE0-D3(BJ)": -0.17, "r²SCAN-D4": -0.22, "B2GP-PLYP-D3(BJ)": -0.2, "CCSD(T)": -0.19}, {"member": "e⁻ + AsPhCl2 → AsPhCl + Cl⁻ (X = Ph)", "ωB97M-V": -0.39, "PBE0-D3(BJ)": -0.35, "r²SCAN-D4": -0.42, "B2GP-PLYP-D3(BJ)": -0.3, "CCSD(T)": -0.36}, {"member": "e⁻ + As(SiMe3)Cl2 → As(SiMe3)Cl + Cl⁻ (X = SiMe3, trimethylsilyl)", "ωB97M-V": -0.34, "PBE0-D3(BJ)": -0.27, "r²SCAN-D4": -0.33, "B2GP-PLYP-D3(BJ)": -0.3, "CCSD(T)": -0.32}, {"member": "e⁻ + AsFCl2 → AsFCl + Cl⁻ (X = F)", "ωB97M-V": -0.28, "PBE0-D3(BJ)": -0.21, "r²SCAN-D4": -0.23, "B2GP-PLYP-D3(BJ)": -0.26, "CCSD(T)": -0.23}, {"member": "e⁻ + AsCl3 → AsCl2 + Cl⁻ (X = Cl)", "ωB97M-V": -0.44, "PBE0-D3(BJ)": -0.37, "r²SCAN-D4": -0.4, "B2GP-PLYP-D3(BJ)": -0.41, "CCSD(T)": -0.4}, {"member": "e⁻ + AsCl2Br → AsClBr + Cl⁻ (X = Br)", "ωB97M-V": -0.47, "PBE0-D3(BJ)": -0.39, "r²SCAN-D4": -0.43, "B2GP-PLYP-D3(BJ)": -0.43, "CCSD(T)": -0.44}, {"member": "e⁻ + AsCl2(NCO) → AsCl(NCO) + Cl⁻ (X = NCO, isocyanato)", "ωB97M-V": -0.41, "PBE0-D3(BJ)": -0.35, "r²SCAN-D4": -0.38, "B2GP-PLYP-D3(BJ)": -0.37, "CCSD(T)": -0.36}, {"member": "e⁻ + AsCl2(NHMe) → AsCl(NHMe) + Cl⁻ (X = NHMe, methylamido)", "ωB97M-V": -0.25, "PBE0-D3(BJ)": -0.19, "r²SCAN-D4": -0.24, "B2GP-PLYP-D3(BJ)": -0.22, "CCSD(T)": -0.2}, {"member": "e⁻ + AsCl2(NHtBu) → AsCl(NHtBu) + Cl⁻ (X = NHtBu, tert-butylamido)", "ωB97M-V": -0.25, "PBE0-D3(BJ)": -0.19, "r²SCAN-D4": -0.24, "B2GP-PLYP-D3(BJ)": -0.23, "CCSD(T)": -0.21}, {"member": "e⁻ + AsCl2(NEtMe) → AsCl(NEtMe) + Cl⁻ (X = NEtMe, ethylmethylamido)", "ωB97M-V": -0.25, "PBE0-D3(BJ)": -0.19, "r²SCAN-D4": -0.24, "B2GP-PLYP-D3(BJ)": -0.21, "CCSD(T)": -0.2}, {"member": "e⁻ + AsCl2(NEt2) → AsCl(NEt2) + Cl⁻ (X = NEt2, diethylamido)", "ωB97M-V": -0.27, "PBE0-D3(BJ)": -0.22, "r²SCAN-D4": -0.27, "B2GP-PLYP-D3(BJ)": -0.24, "CCSD(T)": -0.22}, {"member": "e⁻ + AsCl2(NiPr2) → AsCl(NiPr2) + Cl⁻ (X = NiPr2, diisopropylamido)", "ωB97M-V": -0.24, "PBE0-D3(BJ)": -0.2, "r²SCAN-D4": -0.26, "B2GP-PLYP-D3(BJ)": -0.22}, {"member": "e⁻ + AsCl2(hmds) → AsCl(hmds) + Cl⁻ (X = hmds, bis(trimethylsilyl)amido)", "ωB97M-V": -0.36, "PBE0-D3(BJ)": -0.3, "r²SCAN-D4": -0.36, "B2GP-PLYP-D3(BJ)": -0.32}, {"member": "e⁻ + AsCl2(OEt) → AsCl(OEt) + Cl⁻ (X = OEt, ethoxo)", "ωB97M-V": -0.18, "PBE0-D3(BJ)": -0.12, "r²SCAN-D4": -0.15, "B2GP-PLYP-D3(BJ)": -0.15, "CCSD(T)": -0.13}, {"member": "e⁻ + AsCl2(OiPr) → AsCl(OiPr) + Cl⁻ (X = OiPr, isopropoxo)", "ωB97M-V": -0.18, "PBE0-D3(BJ)": -0.13, "r²SCAN-D4": -0.16, "B2GP-PLYP-D3(BJ)": -0.15, "CCSD(T)": -0.13}, {"member": "e⁻ + AsCl2(OtBu) → AsCl(OtBu) + Cl⁻ (X = OtBu, tert-butoxo)", "ωB97M-V": -0.27, "PBE0-D3(BJ)": -0.21, "r²SCAN-D4": -0.25, "B2GP-PLYP-D3(BJ)": -0.24, "CCSD(T)": -0.23}, {"member": "e⁻ + AsCl2(SH) → AsCl(SH) + Cl⁻ (X = SH, sulfanyl)", "ωB97M-V": -0.45, "PBE0-D3(BJ)": -0.38, "r²SCAN-D4": -0.43, "B2GP-PLYP-D3(BJ)": -0.42, "CCSD(T)": -0.43}, {"member": "e⁻ + AsCl2(SMe) → AsCl(SMe) + Cl⁻ (X = SMe, methanethiolato)", "ωB97M-V": -0.39, "PBE0-D3(BJ)": -0.33, "r²SCAN-D4": -0.39, "B2GP-PLYP-D3(BJ)": -0.36, "CCSD(T)": -0.36}], "agreement": {"margin": 0.05, "all methods": {"on_each_member's_sign": {"agree": 20, "disagree": 0}, "on_each_pair's_order": {"agree": 117, "disagree": 0, "too_close_to_tell": 73}}, "PBE0-D3(BJ) against ωB97M-V": {"on_each_member's_sign": {"agree": 20, "disagree": 0}, "on_each_pair's_order": {"agree": 122, "disagree": 0, "too_close_to_tell": 68}, "mean_difference": 0.0615, "mean_absolute_difference_as_percent_of_the_mean_size": 19.4, "mean_absolute_difference_in_changes_between_members_as_percent_of_their_mean_size": 11.1}, "r²SCAN-D4 against ωB97M-V": {"on_each_member's_sign": {"agree": 20, "disagree": 0}, "on_each_pair's_order": {"agree": 121, "disagree": 0, "too_close_to_tell": 69}, "mean_difference": 0.0145, "mean_absolute_difference_as_percent_of_the_mean_size": 6.2, "mean_absolute_difference_in_changes_between_members_as_percent_of_their_mean_size": 20.1}, "B2GP-PLYP-D3(BJ) against ωB97M-V": {"on_each_member's_sign": {"agree": 20, "disagree": 0}, "on_each_pair's_order": {"agree": 127, "disagree": 0, "too_close_to_tell": 63}, "mean_difference": 0.0335, "mean_absolute_difference_as_percent_of_the_mean_size": 10.6, "mean_absolute_difference_in_changes_between_members_as_percent_of_their_mean_size": 11.9}, "CCSD(T) against ωB97M-V": {"on_each_member's_sign": {"agree": 18, "disagree": 0}, "on_each_pair's_order": {"agree": 103, "disagree": 0, "too_close_to_tell": 50}, "mean_difference": 0.0389, "mean_absolute_difference_as_percent_of_the_mean_size": 12.2, "mean_absolute_difference_in_changes_between_members_as_percent_of_their_mean_size": 11.4}}}, {"quantity": "the threshold at 0 K of dissociative ionisation, in eV", "methods_and_checks": ["A threshold is the least energy that an electron has to bring for the parts at rest, with no barrier or resonance calculated, and a negative one means that the step gives out energy. Single points in PySCF, in a triple-zeta basis with diffuse functions (quadruple zeta for CCSD(T)), on ωB97X-D3(BJ) structures, with a shared spin–orbit shift and, unless the value is vertical, zero-point energy. A member may never have been made. Each ion has the lowest form that any start reached. Other isomers weren't searched for, and may lie lower. The check that follows covers only the members that are marked as within it. On 16 measured thresholds of dissociative ionisation (of halomethanes, three hydrides and three carbonyls), ωB97M-V is off by a mean of 0.25 eV (2.1%), which passes the limit of 3% that was set beforehand, as do its trends."], "members": [{"member": "e⁻ + As(iPr)Cl2 → As(iPr)Cl⁺ + Cl + 2 e⁻ (X = iPr, isopropyl)", "ωB97M-V": 11.22, "PBE0-D3(BJ)": 11.21, "r²SCAN-D4": 11.25, "B2GP-PLYP-D3(BJ)": 11.21, "CCSD(T)": 11.28}, {"member": "e⁻ + As(tBu)Cl2 → As(tBu)Cl⁺ + Cl + 2 e⁻ (X = tBu, tert-butyl)", "ωB97M-V": 11.15, "PBE0-D3(BJ)": 11.12, "r²SCAN-D4": 11.17, "B2GP-PLYP-D3(BJ)": 11.15, "CCSD(T)": 11.22}, {"member": "e⁻ + AsPhCl2 → AsPhCl⁺ + Cl + 2 e⁻ (X = Ph)", "ωB97M-V": 10.74, "PBE0-D3(BJ)": 10.7, "r²SCAN-D4": 10.68, "B2GP-PLYP-D3(BJ)": 10.62, "CCSD(T)": 10.72}, {"member": "e⁻ + As(SiMe3)Cl2 → As(SiMe3)Cl⁺ (rearranged) + Cl + 2 e⁻ (X = SiMe3, trimethylsilyl)", "note": "As(SiMe3)Cl⁺ has 1 stretched or broken As–Si bond (3.61 Å) and 1 new Si–Cl contact at a bonding distance (2.30 Å). So this value isn't comparable with an intact ion's.", "ωB97M-V": 10.97, "PBE0-D3(BJ)": 11.07, "r²SCAN-D4": 11.08, "B2GP-PLYP-D3(BJ)": 10.96, "CCSD(T)": 11.01}, {"member": "e⁻ + AsFCl2 → AsFCl⁺ + Cl + 2 e⁻ (X = F)", "ωB97M-V": 12.08, "PBE0-D3(BJ)": 12.18, "r²SCAN-D4": 12.21, "B2GP-PLYP-D3(BJ)": 12.04, "CCSD(T)": 12.07}, {"member": "e⁻ + AsCl3 → AsCl2⁺ + Cl + 2 e⁻ (X = Cl)", "ωB97M-V": 11.75, "PBE0-D3(BJ)": 11.82, "r²SCAN-D4": 11.83, "B2GP-PLYP-D3(BJ)": 11.71, "CCSD(T)": 11.73}, {"member": "e⁻ + AsCl2Br → AsClBr⁺ + Cl + 2 e⁻ (X = Br)", "ωB97M-V": 11.62, "PBE0-D3(BJ)": 11.66, "r²SCAN-D4": 11.67, "B2GP-PLYP-D3(BJ)": 11.55, "CCSD(T)": 11.57}, {"member": "e⁻ + AsCl2(NCO) → AsCl(NCO)⁺ + Cl + 2 e⁻ (X = NCO, isocyanato)", "ωB97M-V": 11.49, "PBE0-D3(BJ)": 11.55, "r²SCAN-D4": 11.55, "B2GP-PLYP-D3(BJ)": 11.44, "CCSD(T)": 11.48}, {"member": "e⁻ + AsCl2(NHMe) → AsCl(NHMe)⁺ + Cl + 2 e⁻ (X = NHMe, methylamido)", "ωB97M-V": 10.39, "PBE0-D3(BJ)": 10.41, "r²SCAN-D4": 10.39, "B2GP-PLYP-D3(BJ)": 10.28, "CCSD(T)": 10.32}, {"member": "e⁻ + AsCl2(NHtBu) → AsCl(NHtBu)⁺ + Cl + 2 e⁻ (X = NHtBu, tert-butylamido)", "ωB97M-V": 10.09, "PBE0-D3(BJ)": 10.09, "r²SCAN-D4": 10.07, "B2GP-PLYP-D3(BJ)": 9.96, "CCSD(T)": 10.02}, {"member": "e⁻ + AsCl2(NEtMe) → AsCl(NEtMe)⁺ + Cl + 2 e⁻ (X = NEtMe, ethylmethylamido)", "ωB97M-V": 10.06, "PBE0-D3(BJ)": 10.05, "r²SCAN-D4": 10.0, "B2GP-PLYP-D3(BJ)": 9.92, "CCSD(T)": 9.96}, {"member": "e⁻ + AsCl2(NEt2) → AsCl(NEt2)⁺ + Cl + 2 e⁻ (X = NEt2, diethylamido)", "ωB97M-V": 9.96, "PBE0-D3(BJ)": 9.95, "r²SCAN-D4": 9.9, "B2GP-PLYP-D3(BJ)": 9.8, "CCSD(T)": 9.86}, {"member": "e⁻ + AsCl2(NiPr2) → AsCl(NiPr2)⁺ + Cl + 2 e⁻ (X = NiPr2, diisopropylamido)", "ωB97M-V": 9.92, "PBE0-D3(BJ)": 9.89, "r²SCAN-D4": 9.84, "B2GP-PLYP-D3(BJ)": 9.73}, {"member": "e⁻ + AsCl2(hmds) → AsCl(hmds)⁺ + Cl + 2 e⁻ (X = hmds, bis(trimethylsilyl)amido)", "ωB97M-V": 9.95, "PBE0-D3(BJ)": 9.94, "r²SCAN-D4": 9.91, "B2GP-PLYP-D3(BJ)": 9.84}, {"member": "e⁻ + AsCl2(OEt) → AsCl(OEt)⁺ + Cl + 2 e⁻ (X = OEt, ethoxo)", "ωB97M-V": 11.0, "PBE0-D3(BJ)": 11.05, "r²SCAN-D4": 11.03, "B2GP-PLYP-D3(BJ)": 10.91, "CCSD(T)": 10.97}, {"member": "e⁻ + AsCl2(OiPr) → AsCl(OiPr)⁺ + Cl + 2 e⁻ (X = OiPr, isopropoxo)", "ωB97M-V": 10.9, "PBE0-D3(BJ)": 10.94, "r²SCAN-D4": 10.91, "B2GP-PLYP-D3(BJ)": 10.79, "CCSD(T)": 10.87}, {"member": "e⁻ + AsCl2(OtBu) → AsCl(OtBu)⁺ + Cl + 2 e⁻ (X = OtBu, tert-butoxo)", "ωB97M-V": 10.72, "PBE0-D3(BJ)": 10.75, "r²SCAN-D4": 10.7, "B2GP-PLYP-D3(BJ)": 10.63, "CCSD(T)": 10.69}, {"member": "e⁻ + AsCl2(SH) → AsCl(SH)⁺ + Cl + 2 e⁻ (X = SH, sulfanyl)", "ωB97M-V": 11.08, "PBE0-D3(BJ)": 11.13, "r²SCAN-D4": 11.12, "B2GP-PLYP-D3(BJ)": 11.01, "CCSD(T)": 11.04}, {"member": "e⁻ + AsCl2(SMe) → AsCl(SMe)⁺ + Cl + 2 e⁻ (X = SMe, methanethiolato)", "ωB97M-V": 10.79, "PBE0-D3(BJ)": 10.8, "r²SCAN-D4": 10.76, "B2GP-PLYP-D3(BJ)": 10.69, "CCSD(T)": 10.73}], "agreement": {"margin": 0.05, "all methods": {"on_each_member's_sign": {"agree": 19, "disagree": 0}, "on_each_pair's_order": {"agree": 160, "disagree": 0, "too_close_to_tell": 11}}, "PBE0-D3(BJ) against ωB97M-V": {"on_each_member's_sign": {"agree": 19, "disagree": 0}, "on_each_pair's_order": {"agree": 161, "disagree": 0, "too_close_to_tell": 10}, "mean_difference": 0.0226, "mean_absolute_difference_as_percent_of_the_mean_size": 0.3, "mean_absolute_difference_in_changes_between_members_as_percent_of_their_mean_size": 6.5}, "r²SCAN-D4 against ωB97M-V": {"on_each_member's_sign": {"agree": 19, "disagree": 0}, "on_each_pair's_order": {"agree": 162, "disagree": 0, "too_close_to_tell": 9}, "mean_difference": 0.01, "mean_absolute_difference_as_percent_of_the_mean_size": 0.5, "mean_absolute_difference_in_changes_between_members_as_percent_of_their_mean_size": 9.2}, "B2GP-PLYP-D3(BJ) against ωB97M-V": {"on_each_member's_sign": {"agree": 19, "disagree": 0}, "on_each_pair's_order": {"agree": 163, "disagree": 0, "too_close_to_tell": 8}, "mean_difference": -0.0863, "mean_absolute_difference_as_percent_of_the_mean_size": 0.8, "mean_absolute_difference_in_changes_between_members_as_percent_of_their_mean_size": 8.1}, "CCSD(T) against ωB97M-V": {"on_each_member's_sign": {"agree": 17, "disagree": 0}, "on_each_pair's_order": {"agree": 130, "disagree": 0, "too_close_to_tell": 6}, "mean_difference": -0.0276, "mean_absolute_difference_as_percent_of_the_mean_size": 0.4, "mean_absolute_difference_in_changes_between_members_as_percent_of_their_mean_size": 8.0}}}, {"quantity": "the threshold at 0 K of dissociative attachment, with the electron on what remains, in eV", "methods_and_checks": ["A threshold is the least energy that an electron has to bring for the parts at rest, with no barrier or resonance calculated, and a negative one means that the step gives out energy. Single points in PySCF, in a triple-zeta basis with diffuse functions (quadruple zeta for CCSD(T)), on ωB97X-D3(BJ) structures, with a shared spin–orbit shift and, unless the value is vertical, zero-point energy. A member may never have been made. Each ion has the lowest form that any start reached. Other isomers weren't searched for, and may lie lower. Thresholds of attachment aren't checked against measurements."], "members": [{"member": "e⁻ + As(iPr)Cl2 → As(iPr)Cl⁻ + Cl (X = iPr, isopropyl)", "ωB97M-V": 2.0, "PBE0-D3(BJ)": 2.11, "r²SCAN-D4": 2.11, "B2GP-PLYP-D3(BJ)": 2.01, "CCSD(T)": 1.93}, {"member": "e⁻ + As(tBu)Cl2 → As(tBu)Cl⁻ + Cl (X = tBu, tert-butyl)", "ωB97M-V": 1.99, "PBE0-D3(BJ)": 2.09, "r²SCAN-D4": 2.09, "B2GP-PLYP-D3(BJ)": 2.0, "CCSD(T)": 1.9}, {"member": "e⁻ + AsPhCl2 → AsPhCl⁻ + Cl (X = Ph)", "ωB97M-V": 1.56, "PBE0-D3(BJ)": 1.56, "r²SCAN-D4": 1.51, "B2GP-PLYP-D3(BJ)": 1.52, "CCSD(T)": 1.45}, {"member": "e⁻ + As(SiMe3)Cl2 → As(SiMe3)Cl⁻ + Cl (X = SiMe3, trimethylsilyl)", "ωB97M-V": 1.49, "PBE0-D3(BJ)": 1.59, "r²SCAN-D4": 1.57, "B2GP-PLYP-D3(BJ)": 1.49, "CCSD(T)": 1.36}, {"member": "e⁻ + AsFCl2 → AsFCl⁻ + Cl (X = F)", "ωB97M-V": 1.83, "PBE0-D3(BJ)": 1.93, "r²SCAN-D4": 2.02, "B2GP-PLYP-D3(BJ)": 1.84, "CCSD(T)": 1.8}, {"member": "e⁻ + AsCl3 → AsCl2⁻ + Cl (X = Cl)", "note": "The methods disagree on the spin of AsCl2⁻: the triplet is lower in r²SCAN-D4, by up to 0.04 eV. The relaxed AsCl2⁻ is taken as the singlet in every method.", "ωB97M-V": 1.38, "PBE0-D3(BJ)": 1.5, "r²SCAN-D4": 1.56, "B2GP-PLYP-D3(BJ)": 1.4, "CCSD(T)": 1.33}, {"member": "e⁻ + AsCl2Br → AsClBr⁻ + Cl (X = Br)", "note": "The methods disagree on the spin of AsClBr⁻: the triplet is lower in PBE0-D3(BJ) and r²SCAN-D4, by up to 0.08 eV. The relaxed AsClBr⁻ is taken as the singlet in every method.", "ωB97M-V": 1.28, "PBE0-D3(BJ)": 1.4, "r²SCAN-D4": 1.46, "B2GP-PLYP-D3(BJ)": 1.3, "CCSD(T)": 1.21}, {"member": "e⁻ + AsCl2(NCO) → AsCl(NCO)⁻ + Cl (X = NCO, isocyanato)", "ωB97M-V": 1.35, "PBE0-D3(BJ)": 1.43, "r²SCAN-D4": 1.5, "B2GP-PLYP-D3(BJ)": 1.33, "CCSD(T)": 1.28}, {"member": "e⁻ + AsCl2(NHMe) → AsCl(NHMe)⁻ + Cl (X = NHMe, methylamido)", "ωB97M-V": 1.93, "PBE0-D3(BJ)": 2.03, "r²SCAN-D4": 2.05, "B2GP-PLYP-D3(BJ)": 1.94, "CCSD(T)": 1.88}, {"member": "e⁻ + AsCl2(NHtBu) → AsCl(NHtBu)⁻ + Cl (X = NHtBu, tert-butylamido)", "ωB97M-V": 1.9, "PBE0-D3(BJ)": 2.0, "r²SCAN-D4": 2.02, "B2GP-PLYP-D3(BJ)": 1.92, "CCSD(T)": 1.84}, {"member": "e⁻ + AsCl2(NEtMe) → AsCl(NEtMe)⁻ + Cl (X = NEtMe, ethylmethylamido)", "ωB97M-V": 1.89, "PBE0-D3(BJ)": 2.0, "r²SCAN-D4": 2.01, "B2GP-PLYP-D3(BJ)": 1.92, "CCSD(T)": 1.84}, {"member": "e⁻ + AsCl2(NEt2) → AsCl(NEt2)⁻ + Cl (X = NEt2, diethylamido)", "ωB97M-V": 1.89, "PBE0-D3(BJ)": 1.99, "r²SCAN-D4": 2.0, "B2GP-PLYP-D3(BJ)": 1.91, "CCSD(T)": 1.83}, {"member": "e⁻ + AsCl2(NiPr2) → AsCl(NiPr2)⁻ + Cl (X = NiPr2, diisopropylamido)", "ωB97M-V": 1.84, "PBE0-D3(BJ)": 1.94, "r²SCAN-D4": 1.94, "B2GP-PLYP-D3(BJ)": 1.87}, {"member": "e⁻ + AsCl2(hmds) → AsCl(hmds)⁻ + Cl (X = hmds, bis(trimethylsilyl)amido)", "ωB97M-V": 1.61, "PBE0-D3(BJ)": 1.74, "r²SCAN-D4": 1.75, "B2GP-PLYP-D3(BJ)": 1.65}, {"member": "e⁻ + AsCl2(OEt) → AsCl(OEt)⁻ + Cl (X = OEt, ethoxo)", "ωB97M-V": 2.04, "PBE0-D3(BJ)": 2.14, "r²SCAN-D4": 2.19, "B2GP-PLYP-D3(BJ)": 2.07, "CCSD(T)": 2.0}, {"member": "e⁻ + AsCl2(OiPr) → AsCl(OiPr)⁻ + Cl (X = OiPr, isopropoxo)", "ωB97M-V": 2.04, "PBE0-D3(BJ)": 2.14, "r²SCAN-D4": 2.18, "B2GP-PLYP-D3(BJ)": 2.07, "CCSD(T)": 2.0}, {"member": "e⁻ + AsCl2(OtBu) → AsCl(OtBu)⁻ + Cl (X = OtBu, tert-butoxo)", "ωB97M-V": 1.94, "PBE0-D3(BJ)": 2.03, "r²SCAN-D4": 2.06, "B2GP-PLYP-D3(BJ)": 1.97, "CCSD(T)": 1.89}, {"member": "e⁻ + AsCl2(SH) → AsCl(SH)⁻ + Cl (X = SH, sulfanyl)", "ωB97M-V": 1.3, "PBE0-D3(BJ)": 1.38, "r²SCAN-D4": 1.41, "B2GP-PLYP-D3(BJ)": 1.31, "CCSD(T)": 1.24}, {"member": "e⁻ + AsCl2(SMe) → AsCl(SMe)⁻ + Cl (X = SMe, methanethiolato)", "ωB97M-V": 1.37, "PBE0-D3(BJ)": 1.44, "r²SCAN-D4": 1.45, "B2GP-PLYP-D3(BJ)": 1.36, "CCSD(T)": 1.29}], "agreement": {"margin": 0.05, "all methods": {"on_each_member's_sign": {"agree": 19, "disagree": 0}, "on_each_pair's_order": {"agree": 128, "disagree": 1, "too_close_to_tell": 42}}, "PBE0-D3(BJ) against ωB97M-V": {"on_each_member's_sign": {"agree": 19, "disagree": 0}, "on_each_pair's_order": {"agree": 142, "disagree": 0, "too_close_to_tell": 29}, "mean_difference": 0.0953, "mean_absolute_difference_as_percent_of_the_mean_size": 5.5, "mean_absolute_difference_in_changes_between_members_as_percent_of_their_mean_size": 7.8}, "r²SCAN-D4 against ωB97M-V": {"on_each_member's_sign": {"agree": 19, "disagree": 0}, "on_each_pair's_order": {"agree": 130, "disagree": 1, "too_close_to_tell": 40}, "mean_difference": 0.118, "mean_absolute_difference_as_percent_of_the_mean_size": 7.2, "mean_absolute_difference_in_changes_between_members_as_percent_of_their_mean_size": 16.3}, "B2GP-PLYP-D3(BJ) against ωB97M-V": {"on_each_member's_sign": {"agree": 19, "disagree": 0}, "on_each_pair's_order": {"agree": 140, "disagree": 0, "too_close_to_tell": 31}, "mean_difference": 0.0132, "mean_absolute_difference_as_percent_of_the_mean_size": 1.2, "mean_absolute_difference_in_changes_between_members_as_percent_of_their_mean_size": 6.7}, "CCSD(T) against ωB97M-V": {"on_each_member's_sign": {"agree": 17, "disagree": 0}, "on_each_pair's_order": {"agree": 106, "disagree": 0, "too_close_to_tell": 30}, "mean_difference": -0.0653, "mean_absolute_difference_as_percent_of_the_mean_size": 3.8, "mean_absolute_difference_in_changes_between_members_as_percent_of_their_mean_size": 8.5}}}]}